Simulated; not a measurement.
{"formula": "BaRh2AsP", "space_group": "Cmcm", "property": "relaxed structure and formation energy", "method": {"name": "r²SCAN", "program": "dft", "known_error": "On compounds other than oxides and halides in our tests, it missed measured formation enthalpies by 0.06 eV per atom and volumes by 1.6% on average. Its competing phases and elements may have used any of our builds. Put on one zero, their energies agreed within 0.13 meV per atom in nine of ten, but about one magnetic run in fifty ended in another state."}, "notes": ["A learned potential took the relaxation's first steps, and DFT finished it. No distortion of lower symmetry was looked for, except any that an order of spins or orbitals brings, so the crystal may be unstable against one.", "The hull is built from a list of measured and predicted phases of these elements, in the same method. Most of those were relaxed by a learned potential and then loosely by DFT, which in a few left the potential's cell as it was.", "In our tests the cohesive energies of 22 transition metals missed by 0.4 eV per atom on average, and a compound carries its elements' errors in proportion.", "The states at the Fermi level are averaged over about 0.1 eV."], "values": {"formation_energy_eV_per_atom": -1.026, "energy_above_hull_meV_per_atom": 1, "cohesive_energy_eV_per_atom": 4.86, "band_gap_eV": 0.0, "states_at_fermi_level_per_eV_per_atom": 0.42, "unenhanced_sommerfeld_coefficient_mJ_per_K2_per_mol_of_atoms": 0.99, "density_g_per_cm3": 7.21, "volume_Å3_per_atom": 20.68, "magnetic_order": "none", "dimensions_of_bonding": 3, "is_polar": false, "nearest_neighbours_Å": {"Rh–P": 2.31, "Rh–As": 2.48, "Ba–As": 3.31}, "neighbours": {"Ba": "4 As (2 at 3.31 and 2 at 3.36 Å) and 4 P (2 at 3.46 and 2 at 3.54 Å) [BaAs₄P₄ cube]", "Rh": "2 P at 2.31 Å, 2 As at 2.48 Å and 4 Rh (2 at 2.82 and 2 at 2.83 Å) [RhP₂As₂ tetrahedron, angles 105 to 113°]", "As": "4 Rh at 2.48 Å and 4 Ba (2 at 3.31 and 2 at 3.36 Å)", "P": "4 Rh at 2.31 Å and 4 Ba (2 at 3.46 and 2 at 3.54 Å)"}, "shortest_distances_of_other_pairs_Å": {"Ba–Rh": 3.76, "Ba–Ba": 4.0}, "lowest_mixture_of_other_formulas": [{"formula": "Rh2P", "space_group": "Fm-3m", "share_of_atoms": 0.6, "formation_energy_eV_per_atom": -0.844, "structure_is_from": "the Materials Project"}, {"formula": "BaAs", "space_group": "P-62m", "share_of_atoms": 0.4, "formation_energy_eV_per_atom": -1.3, "structure_is_by_analogy": true}], "energy_above_that_mixture_meV_per_atom": 1}, "structure": {"cell": {"a": 5.658, "b": 12.959, "c": 5.641}, "sites": [["Ba", "4c", 0, 0.2454, 0.25], ["Rh", "8e", 0.2498, 0, 0], ["As", "4c", 0, 0.6132, 0.25], ["P", "4c", 0, 0.9096, 0.25]], "relaxed_in": "r²SCAN", "before_relaxation": {"source": "a calculated one from the Alexandria database", "space_group": "Cmcm", "cell": {"a": 5.723, "b": 12.876, "c": 5.709}, "sites": [["Ba", "4c", 0, 0.2465, 0.25], ["Rh", "8e", 0.2489, 0, 0], ["As", "4c", 0, 0.6138, 0.25], ["P", "4c", 0, 0.9077, 0.25]]}}, "notes_on_the_results": {"notes": ["Through its 4 As and 4 P, Ba shares faces with 4 Ba, edges with 4 Ba and 8 Rh, and corners with 16 Rh. Through its 2 As and 2 P, Rh shares edges with 4 Ba and 4 Rh, and corners with 8 Ba and 4 Rh (Rh–P/As–Rh 107 to 119°).", "The formation energy is relative to bcc Ba, fcc Rh, black As (not its usual form) and black P (measured enthalpies usually start from red P or else from white P, which lies higher).", "Another structure of this formula, one from OQMD in space group I4mm, lies 1 meV per atom above the crystal, which counts as a tie, and has nearly the same volume.", "No lower state came from starting with parallel or opposed spins."]}, "run_times": {"relaxation_and_ground_state": ["The learned potential PET-MAD, first guess at the structure, which DFT may not use (10 atoms): 9 s on 4 vCPUs (Intel Xeon).", "r²SCAN single point, 9 runs (10 atoms): from 21 s (160 k-points, light settings) to 54 s (160 k-points, spin-polarised, light settings) on 4 vCPUs (Intel Xeon), summing to 5.7 min.", "r²SCAN single point, 3 runs (spin-polarised, light settings): from 10 s (10 atoms, 160 k-points) to 17 s (20 atoms, 96 k-points) on 16 vCPUs (Intel Xeon), summing to 42 s.", "r²SCAN relaxation (10 atoms, 200 k-points, 6 steps): 14 s on 16 vCPUs (Intel Xeon).", "r²SCAN single point with band energies (10 atoms, 200 k-points, bands at 200 k-points): 11 s on 16 vCPUs (Intel Xeon).", "Together these used 41 vCPU-minutes."]}}